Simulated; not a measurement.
{"conductor": "MoSi2 (C11b)", "grain_boundary": "asymmetric 60° boundary (-9 3 4)/(-5 -1 20)", "guest": "Si in place of Mo", "series": ["Si in place of Mo at the asymmetric 60° boundary (-9 3 4)/(-5 -1 20) of MoSi2 (C11b)", "6.63 guests per nm² at the asymmetric 60° boundary (-9 3 4)/(-5 -1 20) of MoSi2 (C11b)"], "method_of_the_energies": "Plane-wave PAW DFT in our DFT code, at 0 K, without vibrations or spin–orbit coupling. The periodic cell has 291 atoms, and two boundaries about 17 Å apart, which an inversion makes alike. r²SCAN relaxed its atoms (to 0.015 eV/Å, on a coarser mesh, and without the program's test for saddles) and its third vector. The energies are single points on a mesh of 16 k-points in the whole zone, in a single layer along the normal, with a Gaussian smearing of 0.15 eV extrapolated to none, and with the search for lower electronic states on. Those in PBEsol and RPBE are on r²SCAN's structures, scaled evenly to each method's own bulk volume. The plane waves fade out smoothly around 450 eV in r²SCAN, 450 eV in PBEsol and 450 eV in RPBE. The segregation energy is the mean cost of moving a guest to the boundary from the perfect crystal, so a negative one favours the boundary. In the perfect crystal the guest is the same antisite, which needn't be the way in which the crystal takes up that excess. That cell is fixed, and has 288 sites and 36 k-points. Any of the host's formula units that are gained or lost count at the bulk's energy. The clean boundary has the same cutoffs and k-points.", "method_of_the_resistance": "Landauer transmission at zero bias between two semi-infinite perfect crystals, from plane-wave PAW DFT in our DFT code, in r²SCAN, PBEsol and LAK (the meta-GGA of Lebeda, Aschebrock and Kümmel), all on one structure. The junction's potential comes from a slab of 507 atoms, with about 20 Å or more of each crystal, k-points that span 38 Å or more, a Gaussian smearing of 0.1 eV and no search for lower electronic states. Each crystal's potential comes from a bulk run of its own. The plane waves fade out smoothly around 450 eV in r²SCAN, 300 eV in PBEsol and 570 eV in LAK. The conductance per area, G, is averaged over the electrons' energies at 300 K, with the atoms at rest, and is summed over 114 inequivalent k-points in r²SCAN, on a fixed mesh of 16×14. With G₁ and G₂ the perfect crystals' ballistic conductances, the specific resistance is 1/G − (1/G₁ + 1/G₂)/2, a formula that takes the arriving electrons' directions to be randomised. 1 fΩ m² is 10⁻¹⁵ Ω m². The junction is one boundary of the periodic cell, cut midway to the next on each side, and not relaxed again. The program's second, refined self-consistent run was left out.", "structure_found_by": "The clean boundary is the lowest that r²SCAN relaxed after a search on learned potentials. Each of its repeats was given 8 guests. 4 independent searches, and one more from their best, made 6,878 trials on the learned PET-MAD-XS, many with annealing, that varied the guests' places and the host's atoms. The learned PET-MAD ranked the best, and another learned potential annealed the lowest again. r²SCAN relaxed 34 candidates, and this is the lowest that ended soundly, as the relaxation's mesh ranked them. No larger repeat was tried, and the search kept the boundary to a layer about 10 Å thick. The host could rebuild, so the added resistance includes any change of the host's own form, and the segregation energy any gain that the clean boundary's search had missed. A guest here is one more Si atom and one Mo atom fewer, on no fixed site.", "tests": "For three lone O and C atoms at such boundaries in Ru and Cu, finer meshes at the boundary changed the segregation energy by at most 0.025 eV (2.5%). A finer sum over k-points, with 15 Å of each crystal in place of 11, changed the added resistance by at most 3% of itself. Thicker grains weren't tested with a guest. Without one, grains about 1.7 times as thick changed the resistance by 7% in MoSi2, by 4% in Cu and by under 2% in seven other conductors. On 15 ordered grain boundaries in 11 conductors, 25 Å of each crystal in the slab changed the resistance by at most 0.5%. As a second code, SIESTA with TBtrans repeated 21 of our smaller general boundaries and faults in PBEsol, on the same structures and by the same formula. Of those, 9 had guests, and all were drawn at random. Our DFT code's whole resistance differed from SIESTA's by a median 0.9%, and by at most 19%.", "lab_check": "We found no usable measurement of what a known amount of an impurity adds to a boundary's resistance. On elemental metals' clean boundaries this method missed its lab check, as in earlier studies, since real polycrystals resisted up to several times as much. These energies haven't been compared with measurements.", "geometry": {"chosen": "At random, from the boundaries with unlike planes on the two sides that fit a small periodic cell, are turned by over 15° and lie over 10° from a symmetric one. It stands for a general boundary, but isn't a draw from a real film's.", "lower grain": {"plane": "(-9 3 4)", "along_x": "[-1 -3 0]"}, "upper grain": {"plane": "(-5 -1 20)", "along_x": "[-3 -5 -1]"}, "disorientation_deg": 60, "that_smallest_equivalent_rotation's_axis_from_the_boundary's_normal_deg": 64, "largest_strain_of_either_grain_in_the_plane_percent": 0.14, "r²SCAN_lattice_constants_A": [3.202, 3.202, 7.818]}, "doubts": ["The added resistance includes any change of the host's own form, which wasn't told apart from the guests' effect.", "Some of these results are doubtful; see the notes after them."], "guests_per_nm2": 6.63, "Si_atoms_beyond_the_formula's_per_nm2": 19.9, "segregation_energy_eV": {"r²SCAN": -3.07, "PBEsol": -2.46, "RPBE": -2.65}, "resistance": {"r²SCAN": {"specific_resistance_fOhm_m2": 30.3, "conductance_per_fOhm_m2": 0.02617, "perfect_crystal's_ballistic_conductance_per_fOhm_m2": {"lower grain": 0.117, "upper grain": 0.138}, "percent_of_channels_reflected": {"lower grain": 77.7, "upper grain": 81.1}, "percent_that_must_reflect_for_want_of_a_channel_at_the_same_wavevector_of_this_cell": {"lower grain": 25.0, "upper grain": 36.0}, "change_in_the_resistance_on_every_other_k_point_percent": 4.4}, "PBEsol": {"specific_resistance_fOhm_m2": 24.6, "conductance_per_fOhm_m2": 0.03155, "perfect_crystal's_ballistic_conductance_per_fOhm_m2": {"lower grain": 0.129, "upper grain": 0.157}, "percent_of_channels_reflected": {"lower grain": 75.5, "upper grain": 79.9}, "percent_that_must_reflect_for_want_of_a_channel_at_the_same_wavevector_of_this_cell": {"lower grain": 18.0, "upper grain": 33.0}, "change_in_the_resistance_on_every_other_k_point_percent": -2.2}, "LAK": {"specific_resistance_fOhm_m2": 38.5, "conductance_per_fOhm_m2": 0.02111, "perfect_crystal's_ballistic_conductance_per_fOhm_m2": {"lower grain": 0.105, "upper grain": 0.121}, "percent_of_channels_reflected": {"lower grain": 80.0, "upper grain": 82.5}, "percent_that_must_reflect_for_want_of_a_channel_at_the_same_wavevector_of_this_cell": {"lower grain": 34.0, "upper grain": 42.0}, "change_in_the_resistance_on_every_other_k_point_percent": 5.4}}, "its_range_across_methods_as_percent_of_their_mean": 44.4, "resistivity_that_one_such_boundary_across_a_line_every_10_nm_would_add_uOhm_cm": {"r²SCAN": 303, "PBEsol": 246, "LAK": 385}, "the_clean_boundary": {"r²SCAN_energy_J_m2": 1.73, "specific_resistance_fOhm_m2": {"r²SCAN": 21.0, "PBEsol": 18.5, "LAK": 26.2}}, "added_resistance": {"fOhm_m2": {"r²SCAN": 9.3, "PBEsol": 6.2, "LAK": 12.3}, "as_percent_of_the_clean": {"r²SCAN": 44.3, "PBEsol": 33.5, "LAK": 47.0}, "agreement": "Every method has the resistance rise.", "fOhm_m2_on_every_other_k_point": {"r²SCAN": 10.5, "PBEsol": 6.4, "LAK": 11.2}}, "the_boundary": {"about": "In r²SCAN, against the perfect crystal with as many atoms, so that the excess volume and the changes in pairs include the change of composition. An atom is disturbed if its dozen or so nearest neighbours lie, as a root mean square, over 0.26 Å from their places on either side, where one of the wrong element counts as missing. A guest's neighbours reach to 1.25 times its shortest bond to another element, allowing for the atoms' sizes.", "the_guest_in_the_bulk": {"sort": "in an atom's place", "neighbours_A": [["Si", 2.53], ["Si", 2.53], ["Si", 2.66], ["Si", 2.66], ["Si", 2.69], ["Si", 2.69], ["Si", 2.71], ["Si", 2.71], ["Si", 2.89], ["Si", 2.89], ["Mo", 2.97], ["Mo", 2.98], ["Mo", 3.38], ["Mo", 3.4]], "Voronoi_volume_A3": 14.4, "Bader_charge_e": -0.02}, "host's_atoms_gained_by_each_repeat": -3, "with_the_guests": {"repeat's_area_A2": 120.6, "excess_volume_A3_per_A2": 1.01, "disturbed_atoms_per_nm2": 56.4, "thickness_of_their_layer_A": 8.7, "change_in_pairs_within_2.92_A_per_nm2": {"Si–Si": 12.4, "Si–Mo": -72.1, "Mo–Mo": 0.0}, "shortest_distances_A": {"Si–Si": {"here": 2.28, "in_the_bulk": 2.58}, "Si–Mo": {"here": 2.45, "in_the_bulk": 2.6}, "Mo–Mo": {"here": 3.13, "in_the_bulk": 3.2}}, "roomiest_hole's_distance_to_its_atoms_A": {"here": 2.41, "in_the_bulk": 1.73}}, "clean": {"repeat's_area_A2": 120.6, "excess_volume_A3_per_A2": 0.3, "disturbed_atoms_per_nm2": 37.3, "thickness_of_their_layer_A": 6.8, "change_in_pairs_within_2.92_A_per_nm2": {"Si–Si": -2.5, "Si–Mo": -14.9, "Mo–Mo": 0.8}, "shortest_distances_A": {"Si–Si": {"here": 2.27, "in_the_bulk": 2.58}, "Si–Mo": {"here": 2.43, "in_the_bulk": 2.6}, "Mo–Mo": {"here": 2.59, "in_the_bulk": 3.2}}, "roomiest_hole's_distance_to_its_atoms_A": {"here": 2.07, "in_the_bulk": 1.73}}}, "structure": {"repeat_in_the_plane_A": [[10.1225, 0.0, 0.0], [1.0175, 11.9165, 0.0]], "lower_crystal": {"fills_the_heights_below_A": 0.0, "vectors_A": [[10.1225, 0.0, 0.0], [1.0175, 11.9165, 0.0], [2.0227, -4.0297, 0.3325]], "atoms_A": [["Mo", 2.027, 6.045, -0.499], ["Si", 2.028, 8.631, -0.053], ["Si", 2.029, 11.172, 0.385]]}, "atoms_between_A": [["Si", 9.111, 3.281, 0.059], ["Mo", 7.102, 9.9, 0.182], ["Si", 4.051, 4.605, 0.283], ["Si", 2.029, 11.167, 0.384], ["Mo", 9.124, 5.868, 0.508], ["Si", 6.078, 0.58, 0.606], ["Si", 4.047, 7.139, 0.713], ["Mo", 1.019, 1.835, 0.851], ["Si", 9.125, 8.464, 0.93], ["Si", 6.076, 3.111, 1.044], ["Mo", 4.042, 9.733, 1.152], ["Si", 1.014, 4.433, 1.277], ["Si", 9.127, 11.012, 1.369], ["Mo", 6.073, 5.695, 1.483], ["Si", 3.035, 0.397, 1.612], ["Si", 1.016, 6.985, 1.723], ["Mo", 8.104, 1.674, 1.834], ["Si", 6.047, 8.282, 1.934], ["Si", 3.036, 2.947, 2.058], ["Mo", 1.007, 9.562, 2.144], ["Si", 8.068, 4.249, 2.293], ["Si", 6.068, 10.845, 2.364], ["Mo", 3.023, 5.525, 2.48], ["Si", 10.105, 0.207, 2.645], ["Si", 8.103, 6.793, 2.664], ["Mo", 5.056, 1.501, 2.81], ["Si", 3.011, 8.091, 2.944], ["Si", 10.113, 2.767, 3.012], ["Mo", 8.106, 9.396, 3.172], ["Si", 5.067, 4.081, 3.283], ["Si", 3.038, 10.644, 3.41], ["Mo", 10.102, 5.38, 3.52], ["Si", 7.097, 0.081, 3.59], ["Si", 5.036, 6.62, 3.711], ["Mo", 2.026, 1.329, 3.852], ["Si", 10.125, 7.986, 3.945], ["Mo", 5.04, 9.188, 4.064], ["Si", 7.106, 2.611, 4.112], ["Si", 2.012, 3.952, 4.275], ["Si", 10.129, 10.472, 4.404], ["Mo", 7.066, 5.182, 4.449], ["Si", 5.095, 11.804, 4.559], ["Si", 7.057, 7.745, 4.686], ["Si", 1.988, 6.43, 4.747], ["Mo", 9.137, 1.103, 4.822], ["Si", 4.031, 2.446, 5.009], ["Mo", 1.988, 8.983, 5.109], ["Si", 9.182, 3.719, 5.191], ["Si", 7.138, 10.4, 5.294], ["Mo", 3.998, 4.99, 5.45], ["Si", 2.092, 11.515, 5.522], ["Mo", 6.032, 1.032, 5.786], ["Si", 9.408, 6.186, 5.834], ["Si", 3.942, 7.584, 5.86], ["Si", 1.031, 2.334, 5.969], ["Si", 6.017, 3.582, 6.231], ["Si", 5.827, 8.948, 6.516], ["Si", 9.045, 11.717, 6.769], ["Si", 6.969, 6.763, 6.843], ["Si", 10.566, 8.079, 6.878], ["Si", 2.479, 3.841, 7.157], ["Si", 8.136, 4.606, 7.167], ["Si", 4.228, 0.582, 7.413], ["Si", 9.88, 1.091, 7.581], ["Si", 4.91, 5.755, 7.651], ["Si", 2.724, 8.69, 7.755], ["Si", 2.812, 11.76, 7.789], ["Si", 9.389, 9.808, 8.117], ["Si", 5.035, 10.363, 8.176], ["Si", 6.542, 1.065, 8.335], ["Si", 7.766, 8.157, 8.517], ["Si", 8.897, 2.909, 8.713], ["Si", 3.17, 2.184, 8.814], ["Si", 1.167, 4.7, 8.927], ["Si", 1.328, 6.996, 8.937], ["Si", 5.864, 4.137, 9.188], ["Si", 3.814, 7.058, 9.316], ["Si", 8.552, 6.121, 9.52], ["Mo", 3.205, 10.165, 9.79], ["Si", 6.098, 9.087, 9.863], ["Si", 10.845, 10.357, 9.956], ["Si", 8.217, 11.331, 10.053], ["Mo", 4.701, 0.157, 10.123], ["Si", 2.085, 0.683, 10.239], ["Si", 9.809, 1.417, 10.398], ["Mo", 7.205, 2.178, 10.455], ["Si", 4.7, 2.677, 10.624], ["Si", 2.211, 3.428, 10.774], ["Mo", 9.78, 4.065, 10.827], ["Si", 7.303, 4.687, 10.985], ["Si", 4.75, 5.333, 11.058], ["Mo", 2.208, 5.995, 11.143], ["Si", 9.933, 6.681, 11.299], ["Si", 7.266, 7.294, 11.392], ["Mo", 4.725, 7.884, 11.516], ["Si", 2.225, 8.533, 11.52], ["Si", 9.721, 9.178, 11.715], ["Si", 4.736, 10.442, 11.877], ["Mo", 7.254, 9.847, 11.891], ["Si", 2.204, 11.092, 12.058], ["Mo", 9.796, 11.748, 12.081], ["Si", 6.235, 0.481, 12.206], ["Si", 3.7, 1.085, 12.358], ["Mo", 1.199, 1.764, 12.459], ["Si", 8.784, 2.391, 12.55], ["Si", 6.244, 3.049, 12.717], ["Mo", 3.724, 3.69, 12.803], ["Si", 1.187, 4.338, 12.912], ["Si", 8.8, 5.004, 13.048], ["Mo", 6.266, 5.621, 13.148], ["Si", 3.729, 6.256, 13.246], ["Si", 1.221, 6.922, 13.388], ["Mo", 8.808, 7.551, 13.489], ["Si", 6.267, 8.185, 13.598], ["Si", 3.715, 8.844, 13.696], ["Mo", 1.187, 9.481, 13.798], ["Si", 8.806, 10.124, 13.914], ["Si", 6.246, 10.771, 14.034], ["Mo", 3.723, 11.408, 14.138], ["Si", 0.183, 0.131, 14.227], ["Si", 7.761, 0.777, 14.346], ["Mo", 5.24, 1.423, 14.463], ["Si", 2.716, 2.057, 14.564], ["Si", 10.299, 2.706, 14.693], ["Mo", 7.78, 3.347, 14.795], ["Si", 5.253, 3.989, 14.9], ["Si", 2.711, 4.637, 15.036], ["Mo", 10.313, 5.276, 15.14], ["Si", 7.785, 5.914, 15.241], ["Si", 5.242, 6.567, 15.374], ["Mo", 2.718, 7.207, 15.477], ["Si", 10.317, 7.844, 15.576], ["Si", 7.777, 8.498, 15.709], ["Mo", 5.246, 9.132, 15.805], ["Si", 2.723, 9.77, 15.895], ["Si", 10.308, 10.423, 16.034], ["Mo", 7.784, 11.063, 16.13], ["Si", 5.256, 11.697, 16.224], ["Si", 1.698, 0.435, 16.361], ["Mo", 9.292, 1.072, 16.449], ["Si", 6.769, 1.709, 16.549], ["Si", 4.228, 2.363, 16.689], ["Mo", 1.703, 3.002, 16.788], ["Si", 9.302, 3.638, 16.888], ["Si", 6.762, 4.292, 17.024], ["Mo", 4.237, 4.931, 17.126]], "upper_crystal": {"fills_the_heights_above_A": 17.175, "vectors_A": [[10.1225, 0.0, 0.0], [1.0175, 11.9165, 0.0], [2.5322, 1.9283, 0.3319]], "atoms_A": [["Mo", 4.237, 4.931, 17.126], ["Si", 3.224, 5.875, 19.352], ["Si", 2.228, 6.803, 21.539]]}}, "notes_on_the_results": {"doubts": ["This crystal has few states at its Fermi level, so a defect's energy settles slowly with the cell. Neither the bulk's cell nor the boundary's is shown to be large enough for the segregation energy.", "Fewer than two of the independent searches ended on a form that r²SCAN puts within 0.03 J/m² of this one, so a lower one may well exist.", "This conductor has so few channels that over a quarter find none across the boundary at the same wavevector of this repeat. A boundary with no short repeat may resist quite differently.", "In r²SCAN, PBEsol and LAK: a crystal has few channels. ", "Of the clean boundary. In LAK: the sum over k-points may be over 5% off."]}, "run_times": ["search for the boundary's low forms, on the learned potentials PET-MAD-XS and PET-MAD, 5 runs: 6,759 to 6,893 s each on 32 vCPUs (AMD EPYC, Intel Xeon).", "anneals by molecular dynamics, and relaxations with a learned potential, and not DFT, 3 runs (285 to 297 atoms): 632 to 831 s each on one shared H100.", "r²SCAN relaxation of a form of the boundary, in our DFT code, 34 runs (285 to 297 atoms): 186 to 1,136 s each on 16 vCPUs (AMD EPYC, AMD EPYC 9755, Intel Xeon, Intel Xeon 6975P-C, Intel Xeon Platinum 8375C, Intel Xeon Platinum 8488C).", "r²SCAN relaxation of the guest in the perfect crystal, in our DFT code (288 atoms): 17 s on one H100.", "r²SCAN single point of the perfect supercell, in our DFT code, 2 runs (288 atoms): 12 to 54 s each on one H100.", "r²SCAN single point of the guest in the perfect crystal, in our DFT code (288 atoms): 89 s on one H100.", "PBEsol relaxation of the bulk, in our DFT code (3 atoms): 36 s on 16 vCPUs (AMD EPYC).", "PBEsol single point of the guest in the perfect crystal, in our DFT code (288 atoms): 54 s on one H100.", "PBEsol single point of the perfect supercell, in our DFT code (288 atoms): 28 s on one H100.", "RPBE relaxation of the bulk, in our DFT code (3 atoms): 35 s on 16 vCPUs (AMD EPYC).", "RPBE single point of the guest in the perfect crystal, in our DFT code (288 atoms): 48 s on one H100.", "RPBE single point of the perfect supercell, in our DFT code (288 atoms): 27 s on one H100.", "r²SCAN single point of the bicrystal with its guests, in our DFT code (291 atoms): 1,196 s on 32 vCPUs (AMD EPYC).", "r²SCAN single points of the grains' perfect crystals, in our DFT code (3 atoms): 10 s on one H200.", "PBEsol single point of the bicrystal with its guests, in our DFT code (291 atoms): 1,065 s on 32 vCPUs (AMD EPYC 9755).", "PBEsol single points of the grains' perfect crystals, in our DFT code (3 atoms): 12 s on one H200.", "RPBE single point of the bicrystal with its guests, in our DFT code (291 atoms): 1,063 s on 32 vCPUs (AMD EPYC 9755).", "RPBE single points of the grains' perfect crystals, in our DFT code (3 atoms): 15 s on one H200.", "r²SCAN single point of the bicrystal, in our DFT code (297 atoms): 92 s on one H200.", "PBEsol single point of the bicrystal, in our DFT code (297 atoms): 47 s on one H200.", "RPBE single point of the bicrystal, in our DFT code (297 atoms): 51 s on one H200.", "r²SCAN transmission in our DFT code, 2 runs (507 to 510 atoms): 456 to 484 s each on one H100.", "PBEsol transmission in our DFT code, 2 runs (507 to 510 atoms): 419 to 451 s each on one H100.", "LAK transmission in our DFT code (507 atoms): 1,573 s on one H100.", "LAK transmission in our DFT code (510 atoms): 513 s on one H200."]}